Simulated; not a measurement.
{"material": "amorphous Si₅₄B₂₇Zn₁₄Ca₅ oxide", "nominal_atomic_percent": {"B": 10.09, "Ca": 1.87, "O": 62.62, "Si": 20.19, "Zn": 5.23}, "how_its_cells_were_made": "The learned potential PET-MAD-S 1.6 cooled 6 melts of about 99 atoms (starting temperature 3800 to 4500 K) at 100 to 120 K/ps, with its pressure corrected to DFT's, to 45% of their starting temperature, and then to 300 K in a few ps. VASP, in r²SCAN+rVV10 without spin, then relaxed each glass's atoms and volume at 0 K. Springs kept the hot anions from pairing. So fast a quench leaves more disorder than a real glass has, and the composition may really crystallise or unmix.", "cell": "Number 6 of 6. One cell's values scatter about the glass's.", "atoms_in_the_cell": {"B": 10, "Ca": 2, "O": 62, "Si": 20, "Zn": 5}, "structure": {"method": "A learned potential's quench, last relaxed in r²SCAN+rVV10 by our DFT code.", "cubic_cell_side_angstrom": 11.304, "positions_angstrom": {"B": [[1.56, 10.23, 6.11], [11.21, 10.59, 5.41], [10.32, 7.94, 10.25], [3.02, 3.14, 7.8], [1.02, 4.19, 8.76], [4.75, 2.53, 6.33], [7.58, 6.24, 2.82], [4.13, 1.91, 3.92], [0.13, 7.35, 8.21], [7.85, 1.43, 9.84]], "Ca": [[3.16, 10.29, 3.07], [9.7, 1.38, 2.87]], "O": [[9.57, 3.49, 3.12], [2.56, 10.85, 0.91], [2.3, 5.91, 0.65], [2.66, 3.38, 1.45], [7.77, 0.48, 10.82], [8.17, 2.71, 10.18], [5.14, 2.43, 3.17], [4.13, 3.5, 7.06], [9.41, 4.97, 9.67], [7.19, 4.42, 8.37], [7.25, 6.94, 3.95], [3.0, 8.0, 3.01], [7.88, 10.02, 3.93], [10.0, 11.01, 4.97], [1.18, 10.73, 4.8], [9.68, 8.81, 11.06], [2.34, 4.17, 8.44], [0.19, 8.69, 1.8], [1.49, 7.39, 8.51], [9.08, 4.69, 6.63], [0.02, 4.7, 5.42], [6.93, 10.11, 1.44], [6.53, 5.83, 2.03], [4.1, 1.98, 5.26], [8.81, 9.05, 6.31], [0.61, 1.86, 2.24], [5.69, 10.22, 10.39], [8.07, 6.84, 7.7], [0.12, 5.48, 2.93], [3.71, 5.42, 2.78], [5.43, 11.06, 7.9], [5.27, 10.69, 3.5], [2.47, 8.39, 11.13], [4.72, 4.67, 0.5], [5.96, 2.03, 6.72], [10.93, 6.8, 10.81], [7.58, 0.07, 6.16], [6.81, 3.27, 1.43], [0.51, 10.2, 10.89], [2.62, 1.88, 7.97], [4.63, 6.82, 4.77], [2.74, 10.06, 6.67], [7.21, 9.25, 8.41], [10.25, 11.01, 1.42], [8.87, 6.0, 2.5], [0.26, 10.03, 6.62], [0.71, 4.66, 10.03], [1.75, 3.6, 3.91], [10.53, 8.13, 8.92], [0.02, 3.91, 7.89], [3.0, 1.43, 3.26], [6.42, 8.12, 6.12], [6.58, 5.48, 6.0], [7.31, 0.99, 2.79], [10.31, 4.54, 0.8], [5.59, 0.97, 0.85], [2.07, 6.14, 4.64], [4.67, 8.52, 8.55], [10.96, 6.47, 7.3], [7.62, 1.12, 8.53], [2.72, 10.39, 9.45], [7.13, 5.05, 10.89]], "Si": [[8.52, 10.33, 5.38], [2.16, 9.96, 10.9], [10.72, 9.62, 0.75], [6.65, 0.73, 7.32], [3.32, 4.86, 1.31], [6.5, 11.05, 0.2], [7.96, 4.25, 9.77], [1.96, 2.59, 2.68], [6.17, 1.93, 2.04], [10.62, 5.2, 10.7], [6.28, 4.71, 0.91], [10.66, 4.95, 6.83], [3.37, 6.64, 3.79], [0.99, 5.0, 4.22], [7.71, 5.35, 7.15], [10.0, 4.82, 2.4], [6.18, 6.83, 5.16], [7.64, 8.3, 7.18], [6.75, 10.69, 2.97], [5.69, 9.66, 8.86]], "Zn": [[3.33, 0.21, 8.02], [1.96, 6.71, 10.27], [2.84, 8.75, 8.24], [1.72, 7.64, 1.57], [0.82, 0.42, 1.08]]}}, "density": {"method": "The volume that VASP's r²SCAN+rVV10 gave after the learned potential's quench.", "known_error": "It was 4% from the measured density (root mean square) in 45 oxide glasses and dense films.", "g_per_cm3": 2.38}, "thermal_conductivity": {"method": "Calculated by the harmonic theory of Allen and Feldman, in r²SCAN+rVV10 without spin, by our plane-wave PAW DFT code. That relaxed the cell's atoms again at its volume, to 0.003 eV/Å, and found its force constants by perturbation theory, at 500 eV and Γ. They were interpolated to 4×4×4 wavevectors, with the long-ranged forces of the Born charges. A mode's diffusivity sums its couplings to the others by the heat flux, and we gave that sum's delta function a Gaussian's standard deviation of 1.5 meV, which is four spacings of the lower half of the modes. The modes have Bose–Einstein statistics, and the structure is frozen at every temperature. Anharmonicity, the long free paths of sound waves, any electrons' heat and a film's interfaces are left out.", "known_error": "It usually reads low, and it failed its check on films. For about 55 bulk oxide glasses at room temperature, it gave a median 0.8 of the measured value, and 0.65 to 1.1 for eight in ten. About a quarter of those were measured as diffusivities, which we multiplied by our own heat capacities. For 19 oxide and nitride films the median was 0.8 too, but that range was 0.5 to 1.6, and it predicted the changes between one laboratory's films no better than assuming none. In–Zn and In–Ga–Zn oxides read 0.45 to 0.75, and no oxide of Hf or Zr could be checked. Other temperatures are nearly unchecked, and the cold values can be much lower still, as Si₃N₄'s was at 100 K.", "at_300_k_w_per_m_k": 0.627, "along_x_y_and_z_at_300_k_w_per_m_k": [0.651, 0.491, 0.74], "by_temperature_w_per_m_k": {"100 K": 0.343, "150 K": 0.452, "200 K": 0.528, "250 K": 0.584, "300 K": 0.627, "400 K": 0.689, "500 K": 0.73, "600 K": 0.758}}, "dielectric_response": {"method": "Perturbation theory in r²SCAN+rVV10 by our DFT code, on a shifted 2×2×2 mesh, with the ions' part from the harmonic modes at Γ. One soft mode can dominate that part in a cell.", "known_error": "These weren't themselves checked against measurements. In 356 oxide cells both constants were a median 2% above those of a method in VASP, whose static constant erred by about 25% against measured oxides. That one was 1.6 to 1.8 times too high for five of nine films with much La or Zr, and only 0.4 to 0.6 of the four highest measured constants, those of Nb₂O₅, SrTa₂O₆, LaLuO₃ and a bismuth borate.", "electronic_dielectric_constant": 2.24, "static_dielectric_constant": 4.47, "mean_born_charges_e": {"B": 2.15, "Ca": 2.38, "O": -1.59, "Si": 3.16, "Zn": 1.89}}, "run_times": ["r²SCAN+rVV10 relaxation, perturbation theory with a field and Allen–Feldman sums in our DFT code (99 atoms): 446 s on 16 vCPUs (AMD EPYC)."]}